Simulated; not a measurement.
{"property": "capture of carriers at a defect's level", "host": "β-Si₃N₄", "formula": "Si3N4", "space_group": "P6_3/m", "defect": "an interstitial Au", "symbol": "Au_i", "level": "(+1/0)", "series": ["Capture at the levels of Au_i in β-Si₃N₄", "Capture at the (+1/0) level of Au_i in β-Si₃N₄, alone and with a neighbouring defect", "Capture at the (+1/0) level of interstitials in β-Si₃N₄", "Capture at the (+1/0) level of interstitial Au, in several hosts"], "method": "Every value is calculated by DFT, and not measured, in our plane-wave PAW DFT code. Each is under its method's name: the screened hybrid HSE06; DD-r²SCAN, which is r²SCAN with a share of 1/ε∞ = 0.248 of unscreened exact exchange; the middle-range hybrid HISS; or plain r²SCAN, whose gap is too narrow. The cell has 168 sites, on r²SCAN's lattice, with one mean-value k-point and smooth cutoffs centred on 480 eV (HSE06 and HISS) and 510 eV (DD-r²SCAN and r²SCAN). Each charge's start came from a search of many sites, shapes and spins in r²SCAN and HSE06. HSE06 relaxed those starts. To find two states that a downhill path joins, one charge's structure is then given the other charge and relaxed. Each method relaxed both states at those spins, and followed each along the line through the minima, with closed shells kept unpolarised. Lower electronic states were searched for at both minima's structures, and not at the other points. The points take a looser SCF tolerance than the default, which moved a test's energy by under 0.2 meV. Where the carrier leaves its orbital on the defect, the difference of the two curves is extended as a straight line. Levels have Kumagai and Oba's correction (Phys. Rev. B 89, 195205), and count from that method's own band edges. The ions beyond the cell are added, as a second vibration that a point charge displaces, to the relaxation energies, Huang–Rhys factors, light, barriers and cross-sections. Cross-sections follow Alkauskas, Yan and Van de Walle (Phys. Rev. B 90, 075202), on each method's anharmonic curves. All take HSE06's electron–phonon coupling with the bands within 26 meV of the edge, uncorrected for the cell's charge, and a point charge's Sommerfeld factor at HSE06's harmonic mean mass. That analysis is by our own code. There is no spin–orbit coupling, dispersion term, vibrational entropy or narrowing of the gap by vibrations.", "lab_check": {"result": "This kind missed most of the marks that were set before it was compared with measurements. Only its levels passed. The figures are HSE06's, mostly for Si, Ge and GaN, and no gate oxide or silicon nitride was checked.", "levels": "Passed in HSE06 and DD-r²SCAN, and missed in the other two. 55 of 57 were found, and missed by 0.13 eV on average (10% of the gap), and by up to 0.67. DD-r²SCAN's missed by 0.13, HISS's by 0.18 and r²SCAN's by 0.28. Differences within a host missed by 0.14 eV, which is 90% of their mean size, though those over 0.2 eV had the right sign in 93% of pairs. The only three in oxides (Ga₂O₃ and ZnO) were all about 0.4 eV too shallow (34 to 71% of their depth). HSE06's gaps of GaN and AlN are 8% too narrow, and the other hybrids' 5 to 16% too wide. Oxides' gaps may be further off.", "relaxation_energies": "Missed. 20 were too large by 0.17 eV on average (53% of the measured mean), as an offset and not a factor, and the other hybrids' were larger still. In GaN about 0.07 eV of that comes from how the measured ones are defined. Changes within a host were good to 28%, and those over 0.1 eV had the right sign in 96% of pairs. Ten phonon energies were 37% too low, largely as they leave out the ions beyond the cell.", "light": "Missed. All 16 energies were too low, by 0.45 eV on average (17%; DD-r²SCAN's missed by 12% and HISS's by 11%) and by up to 1.3 in ZnO, though changes over 0.2 eV within a host all had the right sign. Ten widths in GaN were within 11% on average, but their order was unreliable.", "cross_sections": "Missed badly. 30 of 44 got a value. The 16 that release under three times their relaxation energy were off by a median factor of 10, and by up to 10⁵. The other 14 were off by a median factor of about 6,000, and by up to 10¹⁰ or more, nearly all too low, as were all 7 at attractive centres.", "barriers": "Missed. The cross-sections' own had a value for only 11, which missed by 0.02 eV on average, or as much as their size. Of the 16 classical barriers on the curves, 8 were under 0.1 eV, and the rest were 0.12 to 2.3 eV. So a high barrier or a small cross-section here doesn't show that the real capture is slow."}, "known_error": "A random sample, of 69 levels of 25 defects, was repeated in HSE06 in a cell about twice as large, at one k-point. In gaps over 2 eV the levels moved by 0.3% of the gap on average, the relaxation energies by 1.5% of their mean and the barriers by 5% of theirs. In narrower gaps those were 1.3%, 7% and 27%, the last mostly in a few cases. Cross-sections typically moved under twofold, but at worst by over 10⁵ (in Ge). By the later, fuller set of those repeats, about one in nine distances between the minima, and one in seven Huang–Rhys factors, moved by 10% or more. Searching 26 crossings in all coordinates changed their barriers by about 20% of their mean, and lowered 5 by over 0.1 eV. In a small cell, VASP's HSE06 repeated 172 sums of the two relaxation energies to 0.3% of their mean in the wider gaps, and to 0.5% in the narrower. In one more it ended in another electronic state, and was 55% higher. A barrier that rests on an extended curve is rough. Searching 47 defects again, with three times the random moves, found a state that was over 0.1 eV lower at 5 of their 154 stable charges (3%), all in oxides.", "definitions": "Q is the mass-weighted distance along the straight line from the higher charge's minimum (x = 0) to the lower's (x = 1). A charge's relaxation energy is its energy at the other's structure above its own minimum. Its phonon energy is from the cell's curvature along Q about that minimum, and its Huang–Rhys factor counts the phonons in its relaxation. A barrier on the curves is the least classical energy at which the two states meet, with the carrier at its band's edge. Tunnelling or a crossing off the line can make a real activation energy far lower, and a repulsive centre's field adds to it. Marcus's is (released − λ)²/4λ, for the mean relaxation energy λ, where the two are within twofold. A capture is inverted if it releases more than the final charge's relaxation energy. Light's energies are vertical ones, between the level and that band's edge. They're given where they lie in the gap and both charges keep the carrier on the defect, and don't show that it glows. A width is at half height, for a Gaussian. It takes one vibration along the line for all those in the cell, and so is narrower than they would give wherever soft and stiff ones both take part. A cross-section is for direct capture by many phonons alone, into one final structure, and is the coefficient over √(3kT/m), with the density-of-states mass. It leaves out capture through excited or hydrogen-like states, other vibrations, Auger capture and light, so a real one can be far larger. The carrier is taken to be in its band, though many oxides trap holes by themselves. A host's atom between the sites, with an empty site beside it, has sometimes just swung aside by about 1 Å, with its bonds whole. A small v is a vacancy.", "band_gap_eV": {"HSE06": 5.77, "DD-r²SCAN": 6.95, "HISS": 6.62, "r²SCAN": 4.99}, "level_above_valence_band_eV": {"HSE06": 3.3, "DD-r²SCAN": 3.87, "HISS": 3.94, "r²SCAN": 2.51}, "distance_between_the_minima_u½Å": {"HSE06": 1.4, "DD-r²SCAN": 1.35, "HISS": 1.36, "r²SCAN": 1.37}, "longest_move_of_an_atom_Å": {"HSE06": 0.18, "DD-r²SCAN": 0.17, "HISS": 0.17, "r²SCAN": 0.17}, "part_of_each_relaxation_energy_from_ions_beyond_the_cell_eV": 0.21, "states": [{"charge": 1, "net_spin_μB": 0, "structure_in_HSE06": "One Au lies between the sites, with 9 N at 2.36 to 2.85 Å and 3 Si at 2.74 Å. Only an atom's twelve nearest neighbours are counted, and others may be as near as the last.", "relaxation_energy_eV": {"HSE06": 0.93, "DD-r²SCAN": 0.94, "HISS": 0.97, "r²SCAN": 0.89}, "phonon_energy_meV": {"HSE06": 58, "DD-r²SCAN": 60, "HISS": 61, "r²SCAN": 57}, "Huang_Rhys_factor": {"HSE06": 14.0, "DD-r²SCAN": 14.0, "HISS": 14.0, "r²SCAN": 14.0}}, {"charge": 0, "net_spin_μB": 1, "structure_in_HSE06": "One Au lies between the sites, with 9 N at 2.54 to 2.88 Å and 3 Si at 2.70 Å. Only an atom's twelve nearest neighbours are counted, and others may be as near as the last.", "relaxation_energy_eV": {"HSE06": 1.0, "DD-r²SCAN": 1.01, "HISS": 1.04, "r²SCAN": 0.96}, "phonon_energy_meV": {"HSE06": 57, "DD-r²SCAN": 60, "HISS": 61, "r²SCAN": 57}, "Huang_Rhys_factor": {"HSE06": 15.0, "DD-r²SCAN": 15.0, "HISS": 15.0, "r²SCAN": 15.0}}], "electron_capture": {"reaction": "Au_i(+1) + e⁻ → Au_i(0)", "centre": "attractive", "energy_released_eV": {"HSE06": 2.47, "DD-r²SCAN": 3.08, "HISS": 2.68, "r²SCAN": 2.48}, "barrier_rests_on_an_extended_curve_in": "DD-r²SCAN", "Marcus's_barrier_eV": {"HSE06": 0.59, "DD-r²SCAN": 1.13, "HISS": 0.69, "r²SCAN": 0.66}, "emitted_light_eV": {"HSE06": 1.47, "DD-r²SCAN": 2.07, "HISS": 1.64, "r²SCAN": 1.52}, "its_width_at_0_K_eV": {"HSE06": 0.64, "DD-r²SCAN": 0.66, "HISS": 0.67, "r²SCAN": 0.63}, "absorbed_light_that_frees_the_carrier_eV": {"HSE06": 3.4, "DD-r²SCAN": 4.03, "HISS": 3.65, "r²SCAN": 3.36}, "doubts_on_the_cross_section": "An attractive centre often captures much faster through its hydrogen-like states.", "direct_multiphonon_cross_section_at_300_K_cm²": {"HSE06": 3.9e-19, "DD-r²SCAN": 4.3e-22, "HISS": 1e-19, "r²SCAN": 1.8e-19}, "its_range_among_the_hybrids_in_decades": 3.0, "in_HSE06": {"coupling_eV_per_u½Å": 0.0075, "coupling_taken_at": "Au_i(0)", "Sommerfeld_factor_at_300_K": 14.0, "coefficient_at_300_K_cm³_per_s": 5.5e-12, "cross_section_cm²": {"150 K": 4.1e-19, "450 K": 6.8e-19}, "its_activation_energy_near_300_K_eV": 0.02}}, "hole_capture": {"reaction": "Au_i(0) + h⁺ → Au_i(+1)", "centre": "neutral", "energy_released_eV": {"HSE06": 3.3, "DD-r²SCAN": 3.87, "HISS": 3.94, "r²SCAN": 2.51}, "barrier_on_the_curves_eV": {"DD-r²SCAN": "over 2.5", "HISS": "over 2.5"}, "Marcus's_barrier_eV": {"HSE06": 1.41, "DD-r²SCAN": 2.13, "HISS": 2.14, "r²SCAN": 0.69}, "emitted_light_eV": {"HSE06": 2.37, "DD-r²SCAN": 2.92, "HISS": 2.97, "r²SCAN": 1.63}, "its_width_at_0_K_eV": {"HSE06": 0.59, "DD-r²SCAN": 0.61, "HISS": 0.61, "r²SCAN": 0.58}, "absorbed_light_that_frees_the_carrier_eV": {"HSE06": 4.3, "DD-r²SCAN": 4.88, "HISS": 4.99, "r²SCAN": 3.47}, "doubts_on_the_cross_section": "In HSE06 the capture releases over three times its relaxation energy, where one vibration gives far too little, and other routes usually take over.", "direct_multiphonon_cross_section_at_300_K_cm²": {"HSE06": 4.1e-24, "DD-r²SCAN": "under 1e-24", "HISS": "under 1e-24", "r²SCAN": 1.3e-19}, "in_HSE06": {"coupling_eV_per_u½Å": 0.087, "coupling_taken_at": "Au_i(+1)", "Sommerfeld_factor_at_300_K": 1.0, "coefficient_at_300_K_cm³_per_s": 4.8e-17, "cross_section_cm²": {"150 K": 2.1e-24, "450 K": 1.7e-23}, "its_activation_energy_near_300_K_eV": 0.06}}, "agreement_between_methods": {"the_level_lies": {"in the gap's upper half": "HSE06, DD-r²SCAN, HISS and r²SCAN"}, "the_lower_barrier_on_the_curves_is": {"the electron's": "HSE06, DD-r²SCAN, HISS and r²SCAN"}, "the_electron's_capture_is": {"inverted": "HSE06, DD-r²SCAN, HISS and r²SCAN"}, "the_hole's_capture_is": {"inverted": "HSE06, DD-r²SCAN, HISS and r²SCAN"}, "range_of_λ_among_the_hybrids_as_percent_of_its_mean": 4}, "atoms_in_HSE06": {"orbital_that_takes_the_carrier": "By Löwdin's projections at x = 0.5 and one k-point, which can make like atoms differ, it has 58% on Au1 (mostly s), 7% on N2 (mostly p), 7% on N1 (mostly p) and 7% on N3 (mostly p), and 2% on the half of the atoms that is furthest from the defect.", "bonds_and_near_distances_that_change_most_Å_from_+1_to_0": ["N3–Au1 2.362 → 2.537", "N2–Au1 2.362 → 2.537", "N1–Au1 2.361 → 2.537", "Si3–N6 1.705 → 1.727", "Si2–N5 1.705 → 1.727", "Si1–N4 1.705 → 1.727"], "columns": "atom | place at x = 0, in Å from the defect's middle | move to x = 1, in Å | moments at x = 0 and 1, in μB | Bader charges likewise", "nearest_atoms": ["Au1 | 0.00 0.00 0.00 | 0.00 0.00 0.00 | 0.00 0.41 | 0.35 -0.18", "N1 | 1.34 1.94 0.00 | 0.10 0.15 0.00 | 0.00 0.07 | -2.28 -2.33", "N2 | -2.35 0.19 0.00 | -0.17 0.01 0.00 | 0.00 0.07 | -2.27 -2.33", "N3 | 1.01 -2.13 0.00 | 0.08 -0.16 0.00 | 0.00 0.07 | -2.28 -2.33", "Si1 | -0.25 2.73 0.00 | 0.02 -0.05 0.00 | 0.00 0.02 | 3.18 3.16", "Si2 | 2.49 -1.15 0.00 | -0.05 0.00 0.00 | 0.00 0.02 | 3.18 3.17", "Si3 | -2.24 -1.58 0.00 | 0.03 0.04 0.00 | 0.00 0.02 | 3.18 3.16", "N4 | 0.00 4.42 0.00 | -0.01 -0.02 0.00 | 0.00 0.00 | -2.39 -2.39", "N5 | 3.83 -2.21 0.00 | -0.01 0.01 0.00 | 0.00 0.00 | -2.39 -2.39", "N6 | -3.83 -2.21 0.00 | 0.02 0.01 0.00 | 0.00 0.00 | -2.39 -2.39"]}, "curves_in_HSE06": {"columns": "x | Q in u½Å | the cell's energy in eV above its own minimum, of Au_i(+1) | of Au_i(0). Brackets mark a point that the curve leaves out, as one charge's electrons are changing their state there or before it, and a dash one that wasn't obtained.", "points": ["-1.69 | -2.36 | 2.623 | –", "-1.27 | -1.78 | 1.419 | (3.873)", "-0.85 | -1.20 | 0.616 | 2.714", "-0.43 | -0.60 | 0.150 | 1.631", "0.00 | 0.00 | 0.000 | 0.793", "0.25 | 0.35 | 0.048 | 0.444", "0.50 | 0.70 | 0.187 | 0.196", "0.75 | 1.05 | 0.414 | 0.049", "1.00 | 1.40 | 0.723 | 0.000", "1.42 | 1.99 | 1.425 | 0.137", "1.89 | 2.64 | 2.443 | 0.596", "2.36 | 3.31 | 3.753 | 1.397", "2.87 | 4.02 | 5.416 | 2.598"]}, "host_crystal": {"primitive_cell_Å": ["0.0000 0.0000 -2.9061", "3.8027 -6.5865 0.0000", "-7.6055 0.0000 0.0000"], "supercell_matrix": [[0, 2, 1], [0, 1, -1], [-4, -1, 0]], "nearest_image_Å": 13.2, "means_over_directions_in_r²SCAN": {"optical_permittivity": 4.02, "static_permittivity": 7.75, "mean_longitudinal_optical_phonon_meV": 130}, "masses_of_one_band_and_valley_in_HSE06": {"electron": {"density_of_states": 0.71, "harmonic_mean": 0.47}, "hole": {"density_of_states": 1.0, "harmonic_mean": 0.96}}}, "run_times": ["HSE06 relaxation and search for lower electronic states in our DFT code, 3 runs (169 atoms): 16 to 18 s each on one H100.", "HSE06 in our DFT code: both charges' relaxations, the points of both curves, and the searches for lower electronic states (169 atoms): 119 s on one H100.", "HSE06 relaxation of the perfect supercell, and band edges in the primitive cell, in our DFT code (168 atoms): 27 s on one H200.", "HSE06 electron–phonon couplings with the band edges in our DFT code (169 atoms): 104 s on one H100.", "DD-r²SCAN in our DFT code: both charges' relaxations, the points of both curves, and the searches for lower electronic states (169 atoms): 142 s on one H100.", "DD-r²SCAN relaxation of the perfect supercell, and band edges in the primitive cell, in our DFT code (168 atoms): 17 s on one H200.", "HISS in our DFT code: both charges' relaxations, the points of both curves, and the searches for lower electronic states (169 atoms): 155 s on one H100.", "HISS relaxation of the perfect supercell, and band edges in the primitive cell, in our DFT code (168 atoms): 37 s on one H200.", "r²SCAN in our DFT code: both charges' relaxations, the points of both curves, and the searches for lower electronic states (169 atoms): 828 s on 32 vCPUs (AMD EPYC 9755).", "r²SCAN relaxation of the perfect supercell, and band edges in the primitive cell, in our DFT code (168 atoms): 12 s on 32 vCPUs (AMD EPYC)."]}